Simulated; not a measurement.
{"formula": "Sc2Rh4Ga3", "space_group": "C2/m", "property": "relaxed structure and formation energy", "method": {"name": "r²SCAN", "program": "dft", "known_error": "On alloys and other crystals with few anions or none in our tests, it missed measured formation enthalpies by 0.05 eV per atom and volumes by 1.5% on average. Its competing phases and elements may have used any of our builds. Put on one zero, their energies agreed within 0.13 meV per atom in nine of ten, but about one magnetic run in fifty ended in another state."}, "notes": ["A learned potential took the relaxation's first steps, and DFT finished it. No distortion of lower symmetry was looked for, except any that an order of spins or orbitals brings, so the crystal may be unstable against one.", "The hull is built from a list of measured and predicted phases of these elements, in the same method. Most of those were relaxed by a learned potential and then loosely by DFT, which in a few left the potential's cell as it was.", "In our tests the cohesive energies of 22 transition metals missed by 0.4 eV per atom on average, and a compound carries its elements' errors in proportion.", "The states at the Fermi level are averaged over about 0.1 eV.", "A label such as Rh1 counts that element's sites, in the structure's order.", "The formation energy is relative to hcp Sc (ferromagnetic in r²SCAN, unlike the real metal; the moments lower that metal by about 40 meV per Sc atom), fcc Rh and α-Ga.", "Our list of phases has no other structure of this formula, so none was compared."], "values": {"formation_energy_eV_per_atom": -0.874, "energy_above_hull_meV_per_atom": 90, "cohesive_energy_eV_per_atom": 5.13, "band_gap_eV": 0.0, "states_at_fermi_level_per_eV_per_atom": 0.25, "unenhanced_sommerfeld_coefficient_mJ_per_K2_per_mol_of_atoms": 0.58, "density_g_per_cm3": 8.68, "volume_Å3_per_atom": 15.11, "magnetic_order": "none", "dimensions_of_bonding": 3, "is_polar": false, "nearest_neighbours_Å": {"Ga–Ga": 2.5, "Rh–Ga": 2.54, "Sc–Rh": 2.64}, "neighbours": {"Sc": "7 Rh at 2.64 to 2.79 Å and 7 Ga at 2.93 to 3.16 Å", "Rh1": "6 Ga (4 at 2.54 to 2.70 and 2 at 3.03 Å), 3 Sc (2 at 2.64 and 1 at 2.79 Å) and 4 Rh (1 at 2.86, 2 at 3.13 and 1 at 3.16 Å)", "Rh2": "4 Ga (1 at 2.56, 2 at 2.64 and 1 at 2.75 Å), 4 Sc (1 at 2.66, 2 at 2.69 and 1 at 2.75 Å) and 6 Rh at 3.05 to 3.16 Å", "Ga1": "8 Rh (4 at 2.64, 2 at 2.70 and 2 at 2.75 Å) and 6 Sc (4 at 3.09 and 2 at 3.16 Å)", "Ga2": "3 Ga (1 at 2.50 and 2 at 3.07 Å), 6 Rh (4 at 2.54 to 2.69 and 2 at 3.03 Å) and 4 Sc (2 at 2.93, 1 at 2.97 and 1 at 3.14 Å)"}, "lowest_mixture_of_other_formulas": [{"formula": "ScRh2Ga", "space_group": "Fm-3m", "share_of_atoms": 0.75, "formation_energy_eV_per_atom": -1.038, "structure_is_from": "the Materials Project"}, {"formula": "Sc2Rh3Ga9", "space_group": "C2/c", "share_of_atoms": 0.194, "formation_energy_eV_per_atom": -0.7, "structure_is_from": "Alexandria"}, {"formula": "ScRh4Ga3", "space_group": "R-3m", "share_of_atoms": 0.056, "formation_energy_eV_per_atom": -0.897, "structure_is_by_analogy": true}], "energy_above_that_mixture_meV_per_atom": 90}, "structure": {"cell": {"a": 7.777, "b": 4.294, "c": 8.172, "beta": 94.72}, "sites": [["Sc", "4i", 0.3137, 0, 0.7777], ["Rh", "4i", 0.0353, 0, 0.3313], ["Rh", "4i", 0.3453, 0, 0.1048], ["Ga", "2a", 0, 0, 0], ["Ga", "4i", 0.3562, 0, 0.4192]], "relaxed_in": "r²SCAN", "before_relaxation": {"source": "a calculated one from the Alexandria database", "space_group": "C2/m", "cell": {"a": 7.831, "b": 4.333, "c": 8.252, "beta": 94.45}, "sites": [["Sc", "4i", 0.3149, 0, 0.7777], ["Rh", "4i", 0.0332, 0, 0.3309], ["Rh", "4i", 0.3441, 0, 0.1044], ["Ga", "2a", 0, 0, 0], ["Ga", "4i", 0.3551, 0, 0.4188]]}}, "notes_on_the_results": {"notes": ["No lower state came from starting with parallel spins."]}, "run_times": {"relaxation_and_ground_state": ["The learned potential PET-MAD, first guess at the structure, which DFT may not use (9 atoms): 10 s on 4 vCPUs (Intel Xeon).", "r²SCAN single point, 2 runs (9 atoms): 13 s (256 k-points, light settings) and 14 s (72 k-points, spin-polarised) on 4 vCPUs (AMD EPYC).", "r²SCAN single point, 3 runs (9 atoms): from 7 s (720 k-points) to 9 s (256 k-points, spin-polarised, light settings) on 16 vCPUs (AMD EPYC), summing to 23 s.", "r²SCAN relaxation (9 atoms, 300 k-points, 7 steps): 28 s on 16 vCPUs (Intel Xeon).", "r²SCAN single point with band energies (9 atoms, 324 k-points, bands at 458 k-points): 13 s on 16 vCPUs (AMD EPYC).", "Together these used 20 vCPU-minutes."]}}